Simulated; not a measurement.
{"formula": "MgW2O6", "space_group": "Pmn2_1", "property": "effective masses", "method": {"name": "r²SCAN+U without spin–orbit coupling or phonons, as the bare bands' conductivity masses, averaged over each edge's carriers at 300 K", "program": "The DFT code and BoltzTraP2 26.3.1", "known_error": "We have no test on magnets, whose masses depend strongly on the functional and the U."}, "notes": ["A carrier's mass is the harmonic mean over directions.", "The distance to the next band is the least at one k-point, among the states within 0.1 eV of the edge.", "Spin–orbit coupling on its heavy atoms can change the masses markedly.", "The moments are held in their order, which a real crystal may have lost at 300 K. Another order, even of nearly the same energy, can halve or double a heavy mass.", "These masses can depend strongly on the U, and with the same U two codes differed by a quarter in one of our tests. Real carriers in such a crystal may hop as small polarons, which are left out.", "Coordinates of k are in the reciprocal axes of the conventional cell.", "The remaining notes are on the crystal's structure and ground state.", "The gap in r²SCAN+U may be too narrow, but a U on Mo or W can also open a gap in a crystal that is really a metal.", "The magnetic orders were compared without spin–orbit coupling, which is strong on W, and can change which is lowest.", "r²SCAN+U can choose the wrong magnetic order, or give one to a crystal that really has none.", "A U can give moments to a compound with one d electron that really has none, as it does the metal SrVO₃, and VO₂, whose ions really pair."], "caution": "The crystal's structure or ground state is in some doubt; see the notes after the results.", "structure": {"cell": {"a": 7.517, "b": 5.439, "c": 5.093}, "sites": [["Mg", "2a", 0, 0.1779, 0], ["W", "4b", 0.2463, 0.7412, 0.0185], ["O", "2a", 0, 0.2707, 0.387], ["O", "2a", 0, 0.7946, 0.1304], ["O", "4b", 0.1824, 0.4463, 0.8584], ["O", "4b", 0.1914, 0.9839, 0.7499]], "relaxed_in": "r²SCAN+U (U = 3 eV on W)", "starting_structure": "a calculated one from the Alexandria database"}, "values": {"electron_mass_mₑ": 1.7, "electron_masses_by_direction_mₑ": {"along b": 1.4, "along c": 1.5, "along a": 2.8}, "electron_density_of_states_mass_mₑ": 2.6, "effective_density_of_conduction_states_at_300_K_per_cm3": 1e+20, "conduction_bottom_at": "near k = (0.08, 0.21, 0)", "distance_to_the_next_conduction_band_of_its_spin_eV": 0.41, "hole_mass_mₑ": 1.9, "hole_masses_by_direction_mₑ": {"along b": 1.3, "along c": 2.2, "along a": 3.2}, "hole_density_of_states_mass_mₑ": 2.0, "effective_density_of_valence_states_at_300_K_per_cm3": 7e+19, "valence_top_at": "zone-boundary point k = (0.5, 0.5, 0)", "distance_to_the_next_valence_band_of_its_spin_eV": 0.25}, "ground_state": {"method": "r²SCAN+U", "program": "dft", "energy_above_hull_meV_per_atom": 133, "magnetic_order": "antiferromagnetic"}, "notes_on_the_results": {"notes": ["The remaining notes are on the crystal's structure and ground state.", "One compound that might be among its lowest competing phases, W₈O₂₁ (from the Materials Project, space group Pbam, with 116 atoms in its primitive cell), went uncalculated, so the energy above the hull may be too low.", "Against the structure on which the magnetic orders were first compared, the lowest one's relaxation strains the crystal by up to 1.4% and shifts atoms by up to 0.07 Å."]}, "run_times": {"this_property": ["r²SCAN+U single point with band energies, 6 runs (18 atoms, 200 k-points, spin-polarised): from 21 s (bands at 1 k-point) to 52 s (bands at 320 k-points) on 16 vCPUs (AMD EPYC), summing to 4.1 min.", "BoltzTraP2, band interpolation and Boltzmann transport (18 atoms, 8 bands, 584 irreducible k-points): 7 s on 4 vCPUs (AMD EPYC).", "Together these used 66 vCPU-minutes."]}}